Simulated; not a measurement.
{"formula": "Cs3Sm2TbTe6", "space_group": "C2/m", "property": "effective masses", "method": {"name": "r²SCAN+rVV10 without spin–orbit coupling or phonons, as the bare bands' conductivity masses, averaged over each edge's carriers at 300 K", "program": "Our DFT code and BoltzTraP2 26.3.1", "known_error": "We have no test with 4f electrons in the core, and in our tests against HSE06 with spin–orbit coupling, r²SCAN's mean masses were 8% off for the electrons of 12 semiconductors and 13% off for the holes of nine, which were mostly too light."}, "notes": ["A carrier's mass is the harmonic mean over directions.", "The distance to the next band is the least at one k-point, among the states within 0.1 eV of the edge.", "Spin–orbit coupling on its heavy atoms can change the masses markedly.", "Real 4f levels, which are left out, can lie within the gap, and then take the place of a band edge.", "Spin–orbit coupling splits a degenerate valence top, and can make the holes' density-of-states mass lighter.", "Coordinates of k are in the reciprocal axes of the conventional cell.", "The remaining notes are on the crystal's structure and ground state.", "Sm and Tb are calculated as trivalent, with their 4f electrons held in the core, so those moments and levels are left out. Their PAW files are pslibrary's, regenerated with an added f projector that was set by agreement with VASP.", "Sm's empty 4f level may really lie below the conduction band, and narrow the gap.", "The gap in r²SCAN+rVV10 is typically 20 to 30% too narrow, by our tests.", "With spin–orbit coupling a gap in r²SCAN+rVV10 is usually too narrow, so it needn't be nearer the real one than the gap without.", "The ground state's values with spin–orbit coupling are our DFT code's without it, plus the changes that VASP finds in r²SCAN, since our DFT code can't add it with our PAW files that hold 4f electrons in the core."], "caution": "The crystal's structure or ground state is in some doubt; see the notes after the results.", "values": {"electron_mass_mₑ": 0.46, "electron_masses_by_direction_mₑ": {"along b": 0.41, "along a": 0.41, "normal to the ab plane": 0.62}, "electron_density_of_states_mass_mₑ": 1.2, "effective_density_of_conduction_states_at_300_K_per_cm3": 3.3e+19, "conduction_bottom_at": "zone-boundary point k = (0, 1, 0)", "distance_to_the_next_conduction_band_eV": 0.28, "hole_mass_mₑ": 0.53, "hole_masses_by_direction_mₑ": {"along b": 0.38, "along a": 0.38, "normal to the ab plane": 2.6}, "hole_density_of_states_mass_mₑ": 1.1, "effective_density_of_valence_states_at_300_K_per_cm3": 2.8e+19, "valence_top_at": "Γ", "distance_to_the_next_valence_band_eV": 0.0}, "structure": {"cell": {"a": 7.879, "b": 13.647, "c": 9.249, "beta": 106.5}, "sites": [["Cs", "2a", 0, 0, 0], ["Cs", "4g", 0, 0.3319, 0], ["Sm", "4h", 0, 0.1665, 0.5], ["Tb", "2d", 0, 0.5, 0.5], ["Te", "4i", 0.2352, 0, 0.6944], ["Te", "8j", 0.2294, 0.3352, 0.6937]], "relaxed_in": "r²SCAN+rVV10", "starting_structure": "a calculated one from the Alexandria database"}, "ground_state": {"method": "r²SCAN+rVV10", "program": "our DFT code", "energy_above_hull_meV_per_atom": 1, "magnetic_order_without_4f_moments": "none"}, "notes_on_the_results": {"notes": ["Two bands meet at the valence top, to within 5 meV.", "The remaining notes are on the crystal's structure and ground state.", "The ground state's band edges weren't searched for again with spin–orbit coupling, so its gap with that may be too wide."]}, "run_times": {"this_property": ["Our DFT code, r²SCAN+rVV10 single point with band energies, 6 runs (12 atoms, 3×3×3 k-mesh): from 10 s (bands at 38 k-points) to 38 s (bands at 320 k-points) on 16 vCPUs, summing to 2.3 min.", "BoltzTraP2, band interpolation and Boltzmann transport (12 atoms, 6 bands, 779 irreducible k-points): 14 s on 4 vCPUs (AMD EPYC).", "Together these used 38 vCPU-minutes."]}}